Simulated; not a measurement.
{"formula": "NaPr2(SO4)2F3", "space_group": "C2/c", "property": "phonon spectrum", "method": {"name": "harmonic phonons by finite displacements in r²SCAN", "program": "Our DFT code for the forces and phonopy 4.13 for the interpolation, with our own scripts for the force constants and sums", "known_error": "In our tests of r²SCAN on insulators without moments, the highest optical frequency at Γ, without any longitudinal shift, was typically 1.3% from the measured one (91 crystals) and the entropy at 298 K 1.2% (62), with nine in ten within about 6 and 4%, but one soft polar mode was 30% too low."}, "notes": ["The force constants are from frozen waves at 6 distinct wavevectors, on a superlattice that is at least 13 Å across.", "The LO–TO splitting is from Born charges and ε∞ found by perturbation theory in our DFT code with r²SCAN.", "The optical frequencies at Γ are without the shift of the longitudinal modes.", "The sums over the modes are given whether or not the crystal survives to each temperature, and leave out anharmonicity and thermal expansion.", "The sums also lack the part of the 4f electrons that are held in the core.", "An instability between the calculated wavevectors could be missed, as could a weak one to a uniform strain.", "The Debye temperature is that of a Debye spectrum with the same mean frequency, and can lie far from the usual one, which rests on the sound waves.", "The dispersion's lines are in the reciprocal axes of the conventional cell, and run from Γ up to the wave that doubles the primitive cell. A point with * is interpolated, which is least sure for the lowest branches, and can make a real mode imaginary. At ζ = 0 the longitudinal modes have their shift for that direction. Only the lowest and the highest modes are listed, and … stands for the rest.", "Wavevectors q are in the reciprocal axes of the conventional cell.", "Our tests of these vibrations against measurement had no crystal with a partly filled 4f shell in the core.", "The remaining notes are on the crystal's structure and ground state.", "Pr is calculated as trivalent, with its 4f electrons held in the core, so their moment and levels are left out. Its PAW file is pslibrary's, regenerated with an added f projector that was set by agreement with VASP.", "Pr's filled 4f level can really lie above the anions' bands, and narrow the gap greatly.", "The gap in r²SCAN is usually too narrow, unless a real 4f level lies inside it."], "structure": {"cell": {"a": 15.656, "b": 6.93, "c": 8.241, "beta": 115.71}, "sites": [["Na", "4e", 0, 0.1223, 0.25], ["Pr", "8f", 0.1197, 0.4086, 0.962], ["S", "8f", 0.1786, 0.0853, 0.6619], ["O", "8f", 0.1197, 0.0901, 0.1139], ["O", "8f", 0.1308, 0.2357, 0.5263], ["O", "8f", 0.1943, 0.1504, 0.8451], ["O", "8f", 0.2249, 0.4527, 0.3208], ["F", "4e", 0, 0.7886, 0.25], ["F", "8f", 0.0446, 0.4436, 0.1602]], "relaxed_in": "r²SCAN", "starting_structure": "a calculated one from the Materials Project"}, "values": {"has_imaginary_modes": false, "highest_frequency_cm-1": 1240, "optical_frequencies_at_gamma_cm-1": [61, 88, 89, 91, 101, 106, 114, 115, 116, 121, 126, 133, 134, 134, 136, 139, 148, 149, 156, 156, 156, 163, 168, 172, 172, 175, 177, 186, 186, 193, 193, 195, 197, 198, 201, 204, 208, 214, 219, 223, 228, 234, 236, 237, 245, 257, 274, 293, 310, 330, 334, 336, 348, 353, 386, 420, 425, 433, 435, 443, 445, 472, 483, 485, 492, 583, 585, 602, 602, 606, 607, 610, 622, 653, 655, 658, 659, 1011, 1014, 1015, 1018, 1070, 1070, 1082, 1131, 1132, 1138, 1139, 1146, 1152, 1153, 1165, 1177], "highest_longitudinal_frequency_at_gamma_cm-1": 1240, "frequencies_at_zone_boundary_cm-1": {"q = (1, 0, 0)": [54, 60, 70, 71, 83, 92, 97, 99, 102, 108, 111, 113, 119, 121, 128, 129, 134, 136, 139, 143, 143, 148, 155, 159, 168, 169, 169, 173, 174, 175, 179, 191, 193, 194, 200, 202, 205, 206, 212, 214, 222, 223, 225, 229, 236, 237, 241, 254, 264, 276, 293, 316, 330, 332, 335, 350, 382, 415, 421, 426, 434, 437, 440, 445, 473, 483, 486, 495, 583, 585, 603, 603, 606, 607, 609, 621, 652, 656, 660, 664, 1011, 1014, 1015, 1018, 1070, 1070, 1081, 1132, 1133, 1139, 1140, 1141, 1151, 1159, 1161, 1240], "q = (1, 0, 1/2)": [61, 61, 65, 65, 79, 79, 98, 98, 103, 103, 109, 109, 116, 116, 131, 131, 142, 142, 148, 148, 150, 150, 159, 159, 167, 167, 173, 173, 179, 179, 179, 179, 189, 189, 196, 196, 201, 201, 215, 215, 221, 221, 224, 224, 245, 245, 249, 249, 268, 268, 309, 309, 335, 335, 344, 344, 364, 364, 423, 423, 438, 438, 450, 450, 478, 478, 490, 490, 584, 584, 602, 602, 610, 610, 619, 619, 654, 654, 660, 660, 1013, 1013, 1016, 1016, 1075, 1075, 1124, 1124, 1137, 1137, 1139, 1139, 1150, 1150, 1189, 1189], "q = (0, 0, 1/2)": [65, 65, 70, 70, 89, 89, 98, 98, 102, 102, 111, 111, 122, 122, 131, 131, 142, 142, 144, 144, 149, 149, 158, 158, 165, 165, 166, 166, 175, 175, 178, 178, 186, 186, 197, 197, 204, 204, 209, 209, 226, 226, 233, 233, 236, 236, 245, 245, 276, 276, 305, 305, 336, 336, 345, 345, 382, 382, 421, 421, 438, 438, 444, 444, 476, 476, 491, 491, 584, 584, 601, 601, 611, 611, 616, 616, 658, 658, 659, 659, 1014, 1014, 1016, 1016, 1075, 1075, 1127, 1127, 1132, 1132, 1141, 1141, 1150, 1150, 1193, 1193], "q = (1/2, 1/2, 0)": [66, 69, 84, 94, 99, 101, 105, 106, 106, 111, 112, 114, 121, 122, 126, 129, 131, 132, 136, 140, 140, 146, 148, 150, 157, 167, 169, 172, 178, 180, 182, 187, 193, 193, 197, 200, 203, 203, 210, 211, 218, 222, 225, 227, 236, 242, 247, 253, 277, 285, 295, 312, 327, 338, 340, 351, 359, 383, 426, 427, 433, 436, 438, 445, 476, 479, 487, 492, 595, 595, 598, 598, 603, 604, 616, 617, 653, 657, 657, 661, 1012, 1012, 1016, 1016, 1069, 1069, 1107, 1108, 1130, 1134, 1139, 1147, 1155, 1156, 1195, 1237], "q = (1/2, 1/2, 1/2)": [73, 82, 85, 89, 90, 96, 101, 105, 108, 109, 110, 117, 124, 126, 128, 130, 131, 136, 142, 145, 147, 148, 155, 156, 157, 165, 168, 169, 171, 176, 177, 181, 183, 194, 195, 202, 205, 207, 208, 211, 216, 218, 221, 235, 236, 239, 255, 259, 273, 274, 306, 311, 330, 332, 338, 342, 368, 370, 427, 427, 435, 435, 442, 443, 482, 482, 485, 487, 594, 595, 595, 596, 610, 613, 613, 615, 655, 656, 659, 660, 1013, 1014, 1015, 1015, 1079, 1080, 1099, 1103, 1129, 1129, 1137, 1138, 1171, 1184, 1186, 1209]}, "dispersion_cm-1": {"(ζ, 0, 0)": {"ζ = 0": [0, 0, 0, 61, 88, 89, 91, 101, 106, 114, 115, 116, 121, 126, 133, 134, 135, "…", 1146, 1152, 1153, 1165, 1239], "ζ = 1/2*": [33, 38, 61, 64, 85, 90, 95, 96, 102, 108, 111, 114, 122, 124, 125, "…", 1144, 1148, 1158, 1163, 1239], "ζ = 1": [54, 60, 70, 71, 83, 92, 97, 99, 102, 108, 111, 113, 119, 121, 128, "…", 1141, 1151, 1159, 1161, 1240]}, "(0, ζ, 0)": {"ζ = 0": [0, 0, 0, 61, 88, 89, 91, 101, 106, 114, 115, 116, 121, 126, 133, 134, 135, "…", 1146, 1152, 1165, 1177, 1238], "ζ = 1/2*": [64, 68, 90, 95, 96, 98, 100, 105, 106, 111, 113, 115, 116, 123, 125, "…", 1147, 1154, 1155, 1195, 1237], "ζ = 1": [54, 60, 70, 71, 83, 92, 97, 99, 102, 108, 111, 113, 119, 121, 128, "…", 1141, 1151, 1159, 1161, 1240]}, "(0, 0, ζ)": {"ζ = 0": [0, 0, 0, 61, 88, 89, 93, 101, 106, 114, 115, 116, 126, 126, 133, 135, 136, "…", 1146, 1152, 1153, 1165, 1211], "ζ = 1/4*": [34, 38, 63, 71, 83, 90, 94, 95, 106, 108, 113, 114, 122, 127, 129, "…", 1142, 1146, 1154, 1177, 1206], "ζ = 1/2": [65, 65, 70, 70, 89, 89, 98, 98, 102, 102, 111, 111, 122, 122, 131, 131, 143, 143, 144, 144, 149, 149, 158, 158, 165, 165, 166, 166, 175, 175, "…", 1127, 1127, 1132, 1132, 1141, 1141, 1150, 1150, 1193, 1193]}}, "density_of_states": {"bin_width_cm-1": 100, "percent_of_modes": [7, 30, 16, 8, 10, 3, 10, 0, 0, 0, 7, 9, 1]}, "mean_frequency_cm-1": 423, "mean_frequency_by_element_cm-1": {"Na": 154, "Pr": 142, "S": 694, "O": 511, "F": 283}, "debye_temperature_of_the_mean_frequency_K": 811, "widest_gap_cm-1": 345, "branch_groups": [{"branches": 64, "range_cm-1": [0, 451], "kinetic_energy_percent": {"O": 38, "F": 28, "Pr": 19}}, {"branches": 4, "range_cm-1": [472, 495], "kinetic_energy_percent": {"O": 96}}, {"branches": 8, "range_cm-1": [583, 622], "kinetic_energy_percent": {"O": 77, "S": 22}}, {"branches": 4, "range_cm-1": [652, 666], "kinetic_energy_percent": {"O": 76, "S": 23}}, {"branches": 4, "range_cm-1": [1011, 1018], "kinetic_energy_percent": {"O": 99}}, {"branches": 12, "range_cm-1": [1068, 1240], "kinetic_energy_percent": {"O": 57, "S": 43}}], "zero_point_energy_meV_per_atom": 78.6, "vibrational_free_energy_meV_per_atom": {"50 K": 78, "100 K": 77, "200 K": 66, "298 K": 49, "600 K": -39, "1000 K": -208}, "vibrational_entropy_J_per_K_mol_atoms": {"50 K": 1.4, "100 K": 5.7, "200 K": 13.9, "298 K": 20.4, "600 K": 34.5, "1000 K": 46.3}, "isochoric_heat_capacity_J_per_K_mol_atoms": {"50 K": 3.5, "100 K": 8.9, "200 K": 14.8, "298 K": 17.8, "600 K": 22.1, "1000 K": 23.8}, "isochoric_specific_heat_at_298_K_J_per_g_K": 0.515, "mean_on_site_force_constant_N_per_m": {"Na": 36, "Pr": 211, "S": 1251, "O": 368, "F": 102}, "rms_displacement_along_one_axis_at_298_K_Å": {"Na": 0.135, "Pr": 0.071, "S": 0.072, "O": 0.104, "F": 0.102}, "rms_displacement_along_one_axis_at_0_K_Å": {"Na": 0.072, "Pr": 0.032, "S": 0.04, "O": 0.062, "F": 0.062}, "rms_displacement_by_axis_at_298_K_Å": {"Na": {"a": 0.152, "b": 0.117, "c": 0.151}, "Pr": {"a": 0.071, "b": 0.071, "c": 0.069}, "S": {"a": 0.078, "b": 0.068, "c": 0.074}, "O": {"a": 0.109, "b": 0.102, "c": 0.104}, "F": {"a": 0.098, "b": 0.111, "c": 0.103}}}, "ground_state": {"method": "r²SCAN", "program": "our DFT code", "energy_above_hull_meV_per_atom": 0, "magnetic_order_without_4f_moments": "none"}, "notes_on_the_results": {"notes": ["The zone's boundary is listed only where a wave doubles the cell. The softest mode there has 44% of its kinetic energy on Pr, 29% on O, 14% on S and 11% on F, and moves the atoms mostly along b."]}, "run_times": {"this_property": ["Our DFT code, r²SCAN single point, 220 runs: from 12 s (32 atoms, 48 k-points) to 82 s (64 atoms, 24 k-points) on 16 vCPUs, summing to 1.8 h.", "Our DFT code, r²SCAN DFPT permittivity and Born charges with their ground state (32 atoms, 30 k-points): 3.1 min on 16 vCPUs (AMD EPYC).", "phonopy, phonon spectrum and thermal properties from given force constants (32 atoms): 19 s on 4 vCPUs (AMD EPYC).", "phonopy, phonon density of states from given force constants (32 atoms): 9 s on 4 vCPUs (AMD EPYC).", "phonopy, phonon dispersion from given force constants (32 atoms): 2 s on 4 vCPUs (AMD EPYC).", "Together these used 30 vCPU-hours."]}}